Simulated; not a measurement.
{"formula": "ZnIn2S4", "space_group": "Fd-3m", "property": "band gap under pressure", "method": {"name": "r²SCAN, from cells of slightly less and more volume with the shape and atoms relaxed, at 0 K", "program": "dft", "known_error": "In our tests of r²SCAN on nine mostly stiff crystals without moments, the gap's dE/d ln V was on average 1.0 eV from the measured one and its dE/dP 7 meV per GPa, though a soft crystal's error per GPa can be many times that."}, "notes": ["The remaining notes are on the crystal's structure and ground state.", "The gap in r²SCAN is typically 20 to 30% too narrow, by our tests."], "structure": {"origin_choice": 2, "cell": {"a": 10.641}, "sites": [["Zn", "8a", 0.125, 0.125, 0.125], ["In", "16d", 0.5, 0.5, 0.5], ["S", "32e", 0.2541, 0.2541, 0.2541]], "relaxed_in": "r²SCAN", "starting_structure": "a calculated one from the Materials Project"}, "values": {"gap_slope_with_pressure_meV_per_GPa": 79.4, "gap_slope_with_log_volume_eV": -6.23, "least_direct_gap_slope_with_log_volume_eV": -6.71, "hydrostatic_bulk_modulus_GPa": 78.5}, "ground_state": {"method": "r²SCAN", "program": "dft", "energy_above_hull_meV_per_atom": 0, "band_gap_eV": 1.87, "magnetic_order": "none"}, "notes_on_the_results": {"notes": ["With 2% less and more volume (steps of 0.02 in ln V), and the shape and atoms relaxed, the pressure changes by +1.64 and −1.50 GPa, which is a bulk modulus of 78.5 GPa.", "The r²SCAN gap changes by +126 meV when squeezed and by −124 meV when stretched, so dE/d ln V is −6.23 eV and dE/dP is 79.4 meV per GPa.", "The least direct gap changes by +135 meV when squeezed and by −133 meV when stretched, so its dE/d ln V is −6.71 eV and its dE/dP is 85.4 meV per GPa."]}, "run_times": {"this_property": ["r²SCAN relaxation in a fixed cell, 3 runs (14 atoms, 5×5×5 k-mesh): from 8 s (2 steps) to 18 s (3 steps) on 4 vCPUs (AMD EPYC), summing to 37 s.", "r²SCAN single point with band energies, 3 runs (14 atoms, 3×3×3 k-mesh, bands at 10 k-points): 3 s each on 4 vCPUs (AMD EPYC), summing to 9 s.", "Together these used 3.1 vCPU-minutes."]}}